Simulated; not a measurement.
{"formula": "Nb2O2(Se2O5)(SeO3)2", "space_group": "Pc", "property": "point defect", "of": {"defect": "Ti on Nb's site", "site": ["Nb", "2a", 0.3496, 0.4932, 0.8893]}, "method": {"name": "r²SCAN supercell at one k-point, searched from several starting structures in PBEsol, relaxed in VASP, given its energies by single points in our DFT code, corrected for its size, and set against HSE06's band edges", "program": "VASP 6.6.1 for the supercells' structures, with our DFT code for their energies, our DFT code for the band edges and the permittivity, and pydefect 0.10.1 for the correction", "known_error": "Twenty-four acceptors' levels were 0.26 eV from measured ones on average, and mostly too deep; formation energies were 0.5 eV off for Schottky and Frenkel pairs, nearly all in halides, and a like calculation of neutral oxygen vacancies was 0.8 eV off. All those tests but the oxygen vacancies' had VASP's energies for the supercells, and not our DFT code's. The cells weren't relaxed again in our DFT code, which would usually change the energies only slightly."}, "notes": ["Each charge's spin was chosen at a k-point that splits degenerate levels, and in PBEsol unless another came close there, so a higher one may be the true one. Only the nearest neighbours are listed, so longer bonds may be left out. In such a compound of Nb, HSE06's gap may be too wide as well as too narrow, and the levels' depths err with it. The edges' error also passes into the formation energies of charged states, and of those with a shallow or localised carrier.", "The remaining notes are on the crystal's structure and ground state.", "The gap in r²SCAN is typically 20 to 30% too narrow, by our tests."], "caution": "Some of these results are doubtful; see the notes after them.", "values": {"host_band_gap_eV": 3.71, "stable_charges": null, "transition_levels": [{"charges": "+2/+1", "above_valence_band_eV": null, "below_conduction_band_eV": null}, {"charges": "+1/-1", "above_valence_band_eV": null, "below_conduction_band_eV": null}], "formation_energy_with_fermi_level_at_valence_band_top_eV": {"+2": 0.3, "+1": null, "-1": 2.42}, "formation_energy_with_fermi_level_in_mid_gap_eV": 0.57, "growth_for_these_energies": {"favours_the_defect": "most", "chemical_potentials_from_elements_at_0_K_eV": {"Ti": -8.11, "Nb": -7.39}, "in_equilibrium_with": ["O₂ gas at 1000 K and 1 bar", "solid Ti(SeO₃)₂ from the Materials Project"]}, "unpaired_electrons": {"+2": 1, "+1": 0, "-1": 0}}, "structure": {"cell": {"a": 11.461, "b": 6.724, "c": 7.59, "beta": 108.95}, "sites": [["Nb", "2a", 0, 0.0043, 0], ["Nb", "2a", 0.3496, 0.4932, 0.8893], ["Se", "2a", 0.0126, 0.4442, 0.7393], ["Se", "2a", 0.336, 0.0567, 0.1524], ["Se", "2a", 0.6613, 0.4824, 0.4333], ["Se", "2a", 0.6739, 0.0709, 0.7794], ["O", "2a", 0.0034, 0.0781, 0.2282], ["O", "2a", 0.011, 0.2871, 0.5592], ["O", "2a", 0.168, 0.4784, 0.8323], ["O", "2a", 0.1828, 0.0144, 0.0538], ["O", "2a", 0.3327, 0.2156, 0.3279], ["O", "2a", 0.3552, 0.4212, 0.6647], ["O", "2a", 0.3595, 0.2133, 0.9899], ["O", "2a", 0.5305, 0.4727, 0.5034], ["O", "2a", 0.5879, 0.0995, 0.3288], ["O", "2a", 0.6775, 0.246, 0.964], ["O", "2a", 0.7669, 0.4157, 0.626], ["O", "2a", 0.8205, 0.0212, 0.3891], ["O", "2a", 0.9921, 0.287, 0.9028]], "relaxed_in": "r²SCAN", "starting_structure": "a calculated one from the Materials Project"}, "ground_state": {"method": "r²SCAN", "program": "our DFT code", "energy_above_hull_meV_per_atom": 0, "magnetic_order": "none"}, "notes_on_the_results": {"notes": ["Charges from +3 to −1 were calculated, in a supercell of 76 atoms whose images lie 10.1 Å apart. There, at one mean-value k-point, away from Γ, VASP relaxed 22 defect structures with PBEsol, and then, with r²SCAN, the best at each charge that the defect held. A relaxation stops, often at its first step in the second functional, once it is predicted to gain under 4 meV more in the first or 8 meV in the second, and that gain is counted. One that runs out of steps may have up to 50 meV left. The size correction (after Kumagai and Oba) uses a static permittivity of 12.0 to 19.3 by axis. Of two sites it is on the one that is lowest at a charge of −1, by 0.07 eV in PBEsol. Its other charges were started only there, and on another site its levels may differ.", "Aligned by the mean electrostatic potential, HSE06's valence-band top lies 0.57 eV below r²SCAN's, and its conduction-band bottom 0.34 eV above r²SCAN's, whose gap is 2.80 eV with the supercell's settings. Unless it is said below, a deep level stays put while those edges move, so its depth changes by that edge's shift.", "The formation energies and levels are from single points in our DFT code with r²SCAN, at the same k-point, on the structures that VASP relaxed: the perfect cell's and the defect's at charges of +3, +2, +1, 0 and −1. The elements' energies are our DFT code's too, as the chemical potentials are. The structures, the spins, the orbitals that decide which states count and the trapped hole's binding are VASP's. So are r²SCAN's own gap and band edges above.", "At a charge of −1, it has 6 O at 1.76 to 2.14 Å, where Nb had 6 O at 1.79 to 2.15 Å. At a charge of +2, with one unpaired electron and 90% of the atoms' spin on two O, it has 6 O at 1.81 to 2.13 Å, where Nb had 6 O at 1.79 to 2.15 Å, and lies 0.5 Å off the site, and one O atom has moved 1.5 Å off its site, and two O have formed a bond of 1.35 Å.", "At a charge of +1 it or the atoms near it can rearrange, but the best such structure that was found didn't come out stable: it has 6 O at 1.87 to 2.04 Å, where Nb had 6 O at 1.79 to 2.15 Å, and lies 0.3 Å off the site, and one O atom has moved 2.2 Å off its site, and two O have formed a bond of 1.47 Å.", "Where Ti has a partly filled d or f shell, its levels are less sure, since r²SCAN misplaces such a shell. At a charge of +3 a state with two unpaired electrons lay lowest in PBEsol, but had some of its charge in a band. So the one that was kept, with no unpaired electrons, may be an excited state, and that charge more stable than it seems.", "These further numbers aren't settled. A state at a charge of 0 isn't counted, since a carrier might trap itself more deeply. If it is counted, then by r²SCAN's own states, at +3, +2, +1, 0 and −1, (0/−1) lies 1.27 eV inside the valence band, and (+2/−1) lies 0.71 eV above the valence-band top. At a charge of 0 the search for a trapped hole found one that is bound by 0.87 eV, but only 24% of it lies on its leading atom. The distortion that traps the hole costs 0.85 eV, so that its light would peak at 2.00 eV.", "The closed shell at a charge of +1 came out unstable beside a stable open one, from whose structure it wasn't started. So a lower form or spin of it may have been missed, and its energy and levels aren't settled. A charge of 0 may be stable too, since there is only a bound on its energy.", "These numbers aren't settled, and are only for information. The charges that came out stable are +2 and −1. Counted from the valence-band top, the runs put the level (+2/−1) at 0.71 eV.", "O₂ is taken as no richer than at 1000 K and 1 bar, and all else is at 0 K. With the Fermi level less than 1.29 eV below the conduction-band bottom its energy is below zero, so it would form until it had pushed the Fermi level back.", "At one or more charges, the potentials at the distant atoms, on which the correction for the supercell's size is aligned, disagree among themselves. So that correction is unusually uncertain there, and the values that it's likeliest to spoil aren't given."]}, "run_times": {"this_property": ["Our DFT code, r²SCAN single point (38 atoms, 18 k-points): 18 s on 4 vCPUs (AMD EPYC).", "Our DFT code, HSE06 single point with band energies (38 atoms, 18 k-points, bands at 1 k-point): 8.9 min on 16 vCPUs (Intel Xeon).", "Our DFT code, r²SCAN single point with band energies (38 atoms, 36 k-points, bands at 4 k-points): 10 s on 16 vCPUs (AMD EPYC).", "Our DFT code, r²SCAN DFPT Γ-point phonons, permittivity and Born charges with their ground state (38 atoms, 24 k-points, further k-points of its own for the field's response): 11 s on one H100 GPU.", "pydefect, finite-size charge corrections, 31 runs: 1 to 6 s each on 4 vCPUs, summing to 93 s.", "Our DFT code, r²SCAN single point, 6 runs (76 atoms, 1 k-point): from 28 s to 1.9 min (spin-polarised) on 4 vCPUs, summing to 6.5 min.", "Its runs, timed or not, include those on the perfect crystal, and any on an element, but not those behind its hull of competing phases."]}}